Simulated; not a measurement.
{"formula": "CuHgMnSnSe4", "space_group": "I-4", "property": "refractive index and optical absorption", "method": {"name": "r²SCAN+rVV10 by independent particles, moved to HSE06's gap, without excitons, local fields, phonons or spin–orbit coupling", "program": "dft", "known_error": "We have no test on magnets, and in our tests on 54 other crystals with direct gaps over 1.2 eV, it missed the refractive index measured below the gap by 3% on average."}, "notes": ["HSE06 can hold up moments and open a false gap in a compound that is really a metal, as many with one d electron or a mixed valence are.", "The onsets share the error of HSE06's gap. In our tests on 44 magnetic insulators of 3d metals, HSE06 missed the measured gap, mostly an edge of absorption, by 0.7 eV on average, and was usually too wide.", "The remaining notes are on the crystal's structure and ground state.", "r²SCAN+rVV10 can choose the wrong magnetic order, or give one to a crystal that really has none."], "caution": "Some of these results are doubtful; see the notes after them.", "structure": {"cell": {"a": 5.919, "c": 11.927}, "sites": [["Cu", "2a", 0, 0, 0], ["Hg", "2c", 0, 0.5, 0.25], ["Mn", "2d", 0, 0.5, 0.75], ["Sn", "2b", 0, 0, 0.5], ["Se", "8g", 0.2137, 0.2385, 0.8771]], "relaxed_in": "r²SCAN+rVV10", "starting_structure": "a calculated one from the Open Quantum Materials Database"}, "values": {"refractive_index_at_long_wavelengths": 4.58, "electronic_permittivity": 20.9, "refractive_index_at_589_nm": 3.09, "refractive_index_at_589_nm_by_polarisation": {"across c": 2.99, "along c": 3.28}, "birefringence_at_long_wavelengths": 2.071, "birefringence_at_589_nm": 0.438, "abbe_number": null, "onset_of_direct_absorption_at_1_per_μm_eV": 0.51, "onset_above_band_gap_eV": 0.07, "onset_of_direct_absorption_at_10_per_μm_eV": 0.53, "direct_absorption_at_589_nm_per_μm": 21, "efficiency_of_an_ideal_solar_cell_0.5_μm_thick_by_direct_absorption_percent": 11.7}, "ground_state": {"method": "r²SCAN+rVV10", "program": "dft", "energy_above_hull_meV_per_atom": 90, "magnetic_order": "antiferromagnetic"}, "notes_on_the_results": {"notes": ["Every transition is moved up by 0.26 eV, which makes the least direct gap 0.51 eV, as in HSE06. The band gap in HSE06 is 0.44 eV, and without phonons nothing is absorbed between the two.", "The transition across r²SCAN+rVV10's least direct gap is weak: its Kane energy 2|p|²/m is 0.46 eV, as a mean over polarisations (0.64 across c and 0.11 along c). No transition at that point up to 3.0 eV higher has a mean Kane energy of 1 eV. But absorption is strong just above that gap, so the transition across the least direct gap doesn't describe the edge.", "The polarisations' onsets lie close together: their spread, from where one reaches 1 per μm to where all do, is 0.01 eV.", "Up to 8 eV, the mean ε₂, smoothed by 0.1 eV, has peaks of 30 at 0.6 eV and 8.3 at 3.3 eV.", "Light of 589 nm lies above the direct gap, so the index there is the real part of a complex one, which we haven't tested and which can change fast with the wavelength. The mean index doesn't rise from 656 nm to 486, where it is 3.08 and 3.04, so it has no Abbe number.", "Sunlight (AM1.5G) offers 66.8 mA/cm² above the band gap of 0.44 eV, of which a film 500 nm thick on a mirror, with no reflection at its front, absorbs 66.3 by direct transitions. With only the radiative loss of a perfect absorber with that gap, a film's efficiency would be 11.7%. That is as uncertain as the absorption near the edge.", "The shift exceeds the gap that it corrects, so the strength of the absorption near the edge is uncertain. Where that absorption is strong, the index is uncertain too, even at long wavelengths. In a magnet one shift for all transitions is crude, and those within an ion's own shell, which colour many such crystals, are missing. Its magnetic order, with its orbitals, has less symmetry than the given structure, and so adds to any difference between polarisations. Domains, or warmth, would average that part out. If p, d or f levels of Hg form a band edge, spin–orbit coupling mixes them, which can brighten a weak or forbidden transition, though not one that parity forbids.", "The order of its spins splits polarisations that the given structure makes alike, so the spread of the onsets is unsure, and the birefringence may owe something to that order.", "The remaining notes are on the crystal's structure and ground state.", "A non-collinear magnetic order, of which none was calculated, is likely to be lower.", "In its magnetic order, a distortion strains the crystal by up to 1.5% and shifts atoms by up to 0.08 Å, which is averaged out in the structure that is given.", "The ground state's band edges weren't searched for again with spin–orbit coupling, so its gap with that may be too wide.", "Calculated moments can open a gap as narrow as this crystal's in one that is really a metal, as r²SCAN's do in TaSe₂, though a real gap may also be wider."]}, "run_times": {"this_property": ["HSE06 single point with band energies, 3 runs (16 atoms, 18 k-points, spin-polarised): from 1.8 min (bands at 7 k-points) to 3.9 min (bands at 12 k-points) on 16 vCPUs (Intel Xeon), summing to 9.1 min.", "PBEsol+U single point, 2 runs (16 atoms, 8 k-points, spin-polarised): 23 to 28 s each on 4 vCPUs (Intel Xeon).", "PBEsol+U search for the lowest filling of the orbitals (16 atoms, 8 k-points, spin-polarised, light settings): 66 s on 4 vCPUs (Intel Xeon).", "r²SCAN+rVV10 single point with independent-particle optics (16 atoms, 512 k-points, 218 bands, k·p interpolation between the k-points, spin-polarised): 9.8 min on 32 vCPUs (Intel Xeon).", "r²SCAN+rVV10 single point with independent-particle optics (16 atoms, 512 k-points, 1 k-point for the optics, 31 empty bands, spin-polarised): 10 min on 16 vCPUs (Intel Xeon).", "Together these used 10 vCPU-hours."]}}